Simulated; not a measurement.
{"formula": "YZrZn17", "space_group": "R3m", "property": "electric field gradients and quadrupole couplings", "method": {"name": "r²SCAN", "program": "dft", "known_error": "In our tests on 74 crystals, 83 quadrupole couplings of various elements lay typically 10% from the measured ones, and within 25% four times in five, though small ones can be far off."}, "notes": ["The gradients are for atoms at rest. Vzz is the tensor's principal value of largest size. A coupling is the size of eQVzz/h, for the isotope's tabulated quadrupole moment Q (Stone, IAEA, INDC(NDS)-0833, 2021). A site's number counts its element's sites in the structure's order."], "caution": "Some of these results are doubtful; see the notes after them.", "structure": {"cell": {"a": 8.778, "c": 12.856}, "sites": [["Y", "3a", 0, 0, -0.0005], ["Zr", "3a", 0, 0, 0.3318], ["Zn", "3a", 0, 0, 0.5608], ["Zn", "3a", 0, 0, 0.7608], ["Zn", "9b", 0.1652, 0.8348, 0.1489], ["Zn", "9b", 0.169, 0.831, 0.4986], ["Zn", "9b", 0.1753, 0.8247, 0.8451], ["Zn", "18c", 0.0358, 0.367, 0.331]], "relaxed_in": "r²SCAN", "starting_structure": "a calculated one from the Alexandria database"}, "values": {"sites": {"Y": {"Vzz_1e21_V_per_m2": 0.48, "asymmetry": 0.0}, "Zr": {"Vzz_1e21_V_per_m2": -0.25, "asymmetry": 0.0, "isotope": "91Zr", "quadrupole_coupling_size_MHz": 1.07, "highest_NQR_line_MHz": 0.32}, "Zn1": {"Vzz_1e21_V_per_m2": -3.42, "asymmetry": 0.0, "Vzz_axis": "along c (towards a neighbouring Zn)", "isotope": "67Zn", "quadrupole_coupling_size_MHz": 10.1, "highest_NQR_line_MHz": 3.03}, "Zn2": {"Vzz_1e21_V_per_m2": -2.67, "asymmetry": 0.0, "Vzz_axis": "along c (towards a neighbouring Zn)", "isotope": "67Zn", "quadrupole_coupling_size_MHz": 7.86, "highest_NQR_line_MHz": 2.36}, "Zn3": {"Vzz_1e21_V_per_m2": 1.77, "asymmetry": 0.17, "Vzz_axis": "at 85° to its shortest bond (to Zn)", "isotope": "67Zn", "quadrupole_coupling_size_MHz": 5.23, "highest_NQR_line_MHz": 1.56}, "Zn4": {"Vzz_1e21_V_per_m2": -1.07, "asymmetry": 0.6, "Vzz_axis": "at 34° to its shortest bond (to Zn)", "isotope": "67Zn", "quadrupole_coupling_size_MHz": 3.16, "highest_NQR_line_MHz": 0.894}, "Zn5": {"Vzz_1e21_V_per_m2": 1.23, "asymmetry": 0.59, "Vzz_axis": "at 86° to its shortest bond (to Zn)", "isotope": "67Zn", "quadrupole_coupling_size_MHz": 3.63, "highest_NQR_line_MHz": 1.03}, "Zn6": {"Vzz_1e21_V_per_m2": -3.16, "asymmetry": 0.79, "Vzz_axis": "at 44° to its shortest bond (to Zn)", "isotope": "67Zn", "quadrupole_coupling_size_MHz": 9.32, "highest_NQR_line_MHz": 2.55}}}, "ground_state": {"method": "r²SCAN", "program": "dft", "energy_above_hull_meV_per_atom": 3, "magnetic_order": "none"}, "notes_on_the_results": {"notes": ["At Zn4, a coarser mesh of k-points changes the gradient by 7%.", "At Y and Zr, a coarser mesh of k-points may change the gradient by up to a quarter, or by 0.04 × 10²¹ V/m² where it is small."]}, "run_times": {"this_property": ["r²SCAN single point with electric field gradients, 2 runs (19 atoms): 24 s (400 k-points) and 38 s (704 k-points) on 16 vCPUs (AMD EPYC)."]}}